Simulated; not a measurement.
{"series": "Capture at the (+1/0) level of F_O in Hf₀.₅Zr₀.₅O₂ in hafnia's polar orthorhombic form, with Hf and Zr in alternate (001) planes, alone and with a neighbouring defect", "what_changes": "the neighbour", "about": "These values are gathered from the members' own records, and the series may have further members that aren't given here. A pair of members is compared in the methods that have both. The methods disagree on it if two put it in opposite orders, each by more than any stated margin, and it's otherwise too close to tell if one is within that margin. Signs are counted likewise. A percentage is null where the mean size is within the margin. Agreement between methods doesn't show that they're right.", "quantities": [{"quantity": "the level above the valence band, in eV", "methods_and_checks": ["DFT, in supercells of 120 to 224 sites, with the screened hybrid HSE06, r²SCAN with 1/ε∞ of exact exchange (DD-r²SCAN), the middle-range hybrid HISS and plain r²SCAN. Each has its own band edges and its own curves, along the line between the two charges' minima. A small v is a vacancy. HSE06's levels passed their lab check, missing 55 measured ones, mostly in Si, Ge and GaN, by 0.13 eV on average (10% of the gap), while HISS's and r²SCAN's failed it. HSE06's differences within a host missed by 0.14 eV, nearly their own mean size, its only three in oxides were about 0.4 eV too shallow, and no gate oxide or silicon nitride was checked."], "members": [{"member": "F_O", "note": "It lies on site 1 of O's 4 kinds (1 Hf and 2 Zr at a mean 2.11 Å in the crystal). Its own record has further notes.", "HSE06": 5.25, "DD-r²SCAN": 5.64, "HISS": 5.91, "r²SCAN": 4.41}, {"member": "F_O–v_O", "note": "It lies on site 2 of O's 4 kinds (2 Hf and 1 Zr at a mean 2.11 Å in the crystal) and site 4 of O's 4 kinds (2 Hf and 2 Zr at a mean 2.19 Å in the crystal).", "HSE06": 4.94, "DD-r²SCAN": 5.33, "HISS": 5.67, "r²SCAN": 4.08}, {"member": "F_O–F_O", "note": "It lies on site 1 of O's 4 kinds (1 Hf and 2 Zr at a mean 2.11 Å in the crystal) and site 2 of O's 4 kinds (2 Hf and 1 Zr at a mean 2.11 Å in the crystal). +1 is never the stable charge. 0 is never the stable charge. Its own record has further notes.", "HSE06": 5.12, "DD-r²SCAN": 5.56, "HISS": 5.88, "r²SCAN": 4.32}, {"member": "F_O–Mg_Hf", "note": "It lies on site 1 of O's 4 kinds (1 Hf and 2 Zr at a mean 2.11 Å in the crystal). 0 is never the stable charge. Its own record has further notes.", "DD-r²SCAN": 1.84, "HISS": 2.22}, {"member": "F_O–Si_Hf", "note": "It lies on site 2 of O's 4 kinds (2 Hf and 1 Zr at a mean 2.11 Å in the crystal). 0 is never the stable charge. Its own record has further notes. In F_O–Si_Hf(+1), Si has left its site. In F_O–Si_Hf(0), Si has left its site. The carrier lies on a few of the host's atoms. So this is probably the host's own polaron, held at most by the defect's charge and strain.", "HSE06": 5.15, "DD-r²SCAN": 5.55, "HISS": 5.85, "r²SCAN": 4.31}, {"member": "F_O–Sc_Hf", "note": "It lies on site 2 of O's 4 kinds (2 Hf and 1 Zr at a mean 2.11 Å in the crystal). Its own record has further notes. It's outside the gap in r²SCAN. The search for starts, in HSE06 or r²SCAN, met a state well under its own lowest F_O–Sc_Hf(+1), at this charge or another, in which the host had rearranged further or another defect had formed. That state wasn't taken as a start.", "HSE06": 0.5, "DD-r²SCAN": 0.9, "HISS": 1.02, "r²SCAN": -0.14}, {"member": "F_O–Ga_Hf", "note": "It lies on site 2 of O's 4 kinds (2 Hf and 1 Zr at a mean 2.11 Å in the crystal). Its own record has further notes. It's outside the gap in r²SCAN. The search for starts, in HSE06 or r²SCAN, met a state well under its own lowest F_O–Ga_Hf(+1), at this charge or another, in which the host had rearranged further or another defect had formed. That state wasn't taken as a start.", "HSE06": 0.66, "DD-r²SCAN": 1.09, "HISS": 1.22, "r²SCAN": -0.03}, {"member": "F_O–Sr_Hf", "note": "It lies on site 1 of O's 4 kinds (1 Hf and 2 Zr at a mean 2.11 Å in the crystal). 0 is never the stable charge. Its own record has further notes.", "HSE06": 1.33, "DD-r²SCAN": 1.5, "HISS": 1.9}, {"member": "F_O–Y_Hf", "note": "It lies on site 2 of O's 4 kinds (2 Hf and 1 Zr at a mean 2.11 Å in the crystal). Its own record has further notes. It's outside the gap in r²SCAN. The search for starts, in HSE06 or r²SCAN, met a state well under its own lowest F_O–Y_Hf(+1), at this charge or another, in which the host had rearranged further or another defect had formed. That state wasn't taken as a start.", "HISS": 0.91, "r²SCAN": -0.16}, {"member": "F_O–Y_Zr", "note": "It lies on site 1 of O's 4 kinds (1 Hf and 2 Zr at a mean 2.11 Å in the crystal). Its own record has further notes. It's outside the gap in r²SCAN.", "HSE06": 0.49, "DD-r²SCAN": 0.86, "r²SCAN": -0.08}, {"member": "F_O–La_Hf", "note": "It lies on site 1 of O's 4 kinds (1 Hf and 2 Zr at a mean 2.11 Å in the crystal). Its own record has further notes. The search for starts, in HSE06 or r²SCAN, met a state well under its own lowest F_O–La_Hf(+1), at this charge or another, in which the host had rearranged further or another defect had formed. That state wasn't taken as a start.", "HSE06": 0.62, "DD-r²SCAN": 0.98, "r²SCAN": 0.03}, {"member": "F_O–La_Zr", "note": "It lies on site 2 of O's 4 kinds (2 Hf and 1 Zr at a mean 2.11 Å in the crystal). Its own record has further notes.", "HSE06": 0.63, "DD-r²SCAN": 0.99, "HISS": 1.05, "r²SCAN": 0.03}, {"member": "F_O–Ta_Hf", "note": "It lies on site 2 of O's 4 kinds (2 Hf and 1 Zr at a mean 2.11 Å in the crystal). 0 is never the stable charge. Its own record has further notes.", "HSE06": 4.92, "DD-r²SCAN": 5.39, "HISS": 5.76, "r²SCAN": 4.1}, {"member": "F_O–W_Hf", "note": "It lies on site 2 of O's 4 kinds (2 Hf and 1 Zr at a mean 2.11 Å in the crystal).", "HSE06": 4.42, "DD-r²SCAN": 4.75, "HISS": 5.03, "r²SCAN": 3.71}]}, {"quantity": "the mean of the two charges' relaxation energies, in eV", "methods_and_checks": ["DFT, in supercells of 120 to 224 sites, with the screened hybrid HSE06, r²SCAN with 1/ε∞ of exact exchange (DD-r²SCAN), the middle-range hybrid HISS and plain r²SCAN. Each has its own band edges and its own curves, along the line between the two charges' minima. A small v is a vacancy. These missed their lab check: 20 in HSE06, mostly in GaN, were too large by 0.17 eV on average (53% of their mean), as an offset and not a factor, though changes within a host were good to 28%."], "members": [{"member": "F_O", "note": "It lies on site 1 of O's 4 kinds (1 Hf and 2 Zr at a mean 2.11 Å in the crystal). Its own record has further notes. HSE06's, DD-r²SCAN's, HISS's and r²SCAN's rest on an extended curve.", "HSE06": 0.91}, {"member": "F_O–v_O", "note": "It lies on site 2 of O's 4 kinds (2 Hf and 1 Zr at a mean 2.11 Å in the crystal) and site 4 of O's 4 kinds (2 Hf and 2 Zr at a mean 2.19 Å in the crystal). r²SCAN's rests on an extended curve.", "HSE06": 0.72, "DD-r²SCAN": 0.76, "HISS": 0.79, "r²SCAN": 0.64}, {"member": "F_O–F_O", "note": "It lies on site 1 of O's 4 kinds (1 Hf and 2 Zr at a mean 2.11 Å in the crystal) and site 2 of O's 4 kinds (2 Hf and 1 Zr at a mean 2.11 Å in the crystal). +1 is never the stable charge. 0 is never the stable charge. Its own record has further notes. r²SCAN's rests on an extended curve.", "HSE06": 0.89, "DD-r²SCAN": 0.92, "HISS": 0.99, "r²SCAN": 0.73}, {"member": "F_O–Mg_Hf", "note": "It lies on site 1 of O's 4 kinds (1 Hf and 2 Zr at a mean 2.11 Å in the crystal). 0 is never the stable charge. Its own record has further notes. HSE06's, DD-r²SCAN's, HISS's and r²SCAN's rest on an extended curve. In HSE06, DD-r²SCAN and r²SCAN the relaxation energy of F_O–Mg_Hf(+1) is from a calculated point that the curves leave out, where the carrier has partly spread.", "HSE06": 3.62, "DD-r²SCAN": 3.76, "HISS": 4.4}, {"member": "F_O–Si_Hf", "note": "It lies on site 2 of O's 4 kinds (2 Hf and 1 Zr at a mean 2.11 Å in the crystal). 0 is never the stable charge. Its own record has further notes. In F_O–Si_Hf(+1), Si has left its site. In F_O–Si_Hf(0), Si has left its site. HSE06's, DD-r²SCAN's, HISS's and r²SCAN's rest on an extended curve. The carrier lies on a few of the host's atoms. So this is probably the host's own polaron, held at most by the defect's charge and strain.", "HSE06": 1.02, "HISS": 1.06}, {"member": "F_O–Sc_Hf", "note": "It lies on site 2 of O's 4 kinds (2 Hf and 1 Zr at a mean 2.11 Å in the crystal). Its own record has further notes. HSE06's, DD-r²SCAN's and r²SCAN's rest on an extended curve.", "HSE06": 1.18, "DD-r²SCAN": 1.29, "HISS": 1.42}, {"member": "F_O–Ga_Hf", "note": "It lies on site 2 of O's 4 kinds (2 Hf and 1 Zr at a mean 2.11 Å in the crystal). Its own record has further notes. HSE06's, DD-r²SCAN's and r²SCAN's rest on an extended curve.", "HSE06": 1.3, "HISS": 1.54}, {"member": "F_O–Sr_Hf", "note": "It lies on site 1 of O's 4 kinds (1 Hf and 2 Zr at a mean 2.11 Å in the crystal). 0 is never the stable charge. Its own record has further notes. HSE06's, DD-r²SCAN's, HISS's and r²SCAN's rest on an extended curve. In r²SCAN the relaxation energy of F_O–Sr_Hf(+1) is from a calculated point that the curves leave out, where the carrier has partly spread.", "HSE06": 3.45, "DD-r²SCAN": 3.53, "HISS": 3.94}, {"member": "F_O–Y_Hf", "note": "It lies on site 2 of O's 4 kinds (2 Hf and 1 Zr at a mean 2.11 Å in the crystal). Its own record has further notes. HSE06's, DD-r²SCAN's, HISS's and r²SCAN's rest on an extended curve.", "HSE06": 1.21, "DD-r²SCAN": 1.26}, {"member": "F_O–Y_Zr", "note": "It lies on site 1 of O's 4 kinds (1 Hf and 2 Zr at a mean 2.11 Å in the crystal). Its own record has further notes. HSE06's, DD-r²SCAN's, HISS's and r²SCAN's rest on an extended curve.", "HSE06": 1.17, "DD-r²SCAN": 1.24, "HISS": 1.38}, {"member": "F_O–La_Hf", "note": "It lies on site 1 of O's 4 kinds (1 Hf and 2 Zr at a mean 2.11 Å in the crystal). Its own record has further notes. HSE06's, DD-r²SCAN's and r²SCAN's rest on an extended curve.", "HSE06": 1.33, "HISS": 1.53}, {"member": "F_O–La_Zr", "note": "It lies on site 2 of O's 4 kinds (2 Hf and 1 Zr at a mean 2.11 Å in the crystal). Its own record has further notes. HSE06's, DD-r²SCAN's and r²SCAN's rest on an extended curve.", "HSE06": 1.33, "DD-r²SCAN": 1.4, "HISS": 1.52}, {"member": "F_O–Ta_Hf", "note": "It lies on site 2 of O's 4 kinds (2 Hf and 1 Zr at a mean 2.11 Å in the crystal). 0 is never the stable charge. Its own record has further notes.", "HSE06": 1.25, "DD-r²SCAN": 1.35, "HISS": 1.4, "r²SCAN": 1.05}, {"member": "F_O–W_Hf", "note": "It lies on site 2 of O's 4 kinds (2 Hf and 1 Zr at a mean 2.11 Å in the crystal). HSE06's and r²SCAN's rest on an extended curve.", "DD-r²SCAN": 1.46, "HISS": 1.54, "r²SCAN": 1.24}]}, {"quantity": "the classical barrier to capturing an electron, in eV, where the level is in the gap and the curves give one under 2.5", "methods_and_checks": ["DFT, in supercells of 120 to 224 sites, with the screened hybrid HSE06, r²SCAN with 1/ε∞ of exact exchange (DD-r²SCAN), the middle-range hybrid HISS and plain r²SCAN. Each has its own band edges and its own curves, along the line between the two charges' minima. A small v is a vacancy. These missed their lab check: half of 16 in HSE06 were 0.12 to 2.3 eV where the measured activation energy is under 0.09, so a high one doesn't show that the real capture is slow."], "members": [{"member": "F_O", "note": "It lies on site 1 of O's 4 kinds (1 Hf and 2 Zr at a mean 2.11 Å in the crystal). Its own record has further notes. HSE06's, DD-r²SCAN's, HISS's and r²SCAN's rest on an extended curve.", "HSE06": 0.06, "DD-r²SCAN": 0.01, "HISS": 0.03}, {"member": "F_O–v_O", "note": "It lies on site 2 of O's 4 kinds (2 Hf and 1 Zr at a mean 2.11 Å in the crystal) and site 4 of O's 4 kinds (2 Hf and 2 Zr at a mean 2.19 Å in the crystal). DD-r²SCAN's, HISS's and r²SCAN's rest on an extended curve.", "HSE06": 0.0, "DD-r²SCAN": 0.04, "HISS": 0.0, "r²SCAN": 0.02}, {"member": "F_O–F_O", "note": "It lies on site 1 of O's 4 kinds (1 Hf and 2 Zr at a mean 2.11 Å in the crystal) and site 2 of O's 4 kinds (2 Hf and 1 Zr at a mean 2.11 Å in the crystal). +1 is never the stable charge. 0 is never the stable charge. Its own record has further notes.", "HSE06": 0.04, "DD-r²SCAN": 0.0, "HISS": 0.03}, {"member": "F_O–Mg_Hf", "note": "It lies on site 1 of O's 4 kinds (1 Hf and 2 Zr at a mean 2.11 Å in the crystal). 0 is never the stable charge. Its own record has further notes. HSE06's, DD-r²SCAN's, HISS's and r²SCAN's rest on an extended curve.", "HSE06": 0.01, "DD-r²SCAN": 0.0, "HISS": 0.03, "r²SCAN": 0.0}, {"member": "F_O–Si_Hf", "note": "It lies on site 2 of O's 4 kinds (2 Hf and 1 Zr at a mean 2.11 Å in the crystal). 0 is never the stable charge. Its own record has further notes. In F_O–Si_Hf(+1), Si has left its site. In F_O–Si_Hf(0), Si has left its site. HSE06's, DD-r²SCAN's, HISS's and r²SCAN's rest on an extended curve. The carrier lies on a few of the host's atoms. So this is probably the host's own polaron, held at most by the defect's charge and strain.", "HSE06": 0.06, "DD-r²SCAN": 0.01, "HISS": 0.03}, {"member": "F_O–Sc_Hf", "note": "It lies on site 2 of O's 4 kinds (2 Hf and 1 Zr at a mean 2.11 Å in the crystal). Its own record has further notes. HSE06's is over 2.5."}, {"member": "F_O–Ga_Hf", "note": "It lies on site 2 of O's 4 kinds (2 Hf and 1 Zr at a mean 2.11 Å in the crystal). Its own record has further notes. HSE06's is over 2.5."}, {"member": "F_O–Sr_Hf", "note": "It lies on site 1 of O's 4 kinds (1 Hf and 2 Zr at a mean 2.11 Å in the crystal). 0 is never the stable charge. Its own record has further notes. HSE06's, DD-r²SCAN's and HISS's rest on an extended curve.", "HSE06": 0.0, "DD-r²SCAN": 0.01, "HISS": 0.0}, {"member": "F_O–Y_Hf", "note": "It lies on site 2 of O's 4 kinds (2 Hf and 1 Zr at a mean 2.11 Å in the crystal). Its own record has further notes."}, {"member": "F_O–Y_Zr", "note": "It lies on site 1 of O's 4 kinds (1 Hf and 2 Zr at a mean 2.11 Å in the crystal). Its own record has further notes."}, {"member": "F_O–La_Hf", "note": "It lies on site 1 of O's 4 kinds (1 Hf and 2 Zr at a mean 2.11 Å in the crystal). Its own record has further notes."}, {"member": "F_O–La_Zr", "note": "It lies on site 2 of O's 4 kinds (2 Hf and 1 Zr at a mean 2.11 Å in the crystal). Its own record has further notes."}, {"member": "F_O–Ta_Hf", "note": "It lies on site 2 of O's 4 kinds (2 Hf and 1 Zr at a mean 2.11 Å in the crystal). 0 is never the stable charge. Its own record has further notes.", "DD-r²SCAN": 0.04}, {"member": "F_O–W_Hf", "note": "It lies on site 2 of O's 4 kinds (2 Hf and 1 Zr at a mean 2.11 Å in the crystal). HSE06's, DD-r²SCAN's, HISS's and r²SCAN's rest on an extended curve.", "HSE06": 0.0, "DD-r²SCAN": 0.01, "HISS": 0.0, "r²SCAN": 0.03}]}, {"quantity": "the classical barrier to capturing a hole, in eV, where the level is in the gap and the curves give one under 2.5", "methods_and_checks": ["DFT, in supercells of 120 to 224 sites, with the screened hybrid HSE06, r²SCAN with 1/ε∞ of exact exchange (DD-r²SCAN), the middle-range hybrid HISS and plain r²SCAN. Each has its own band edges and its own curves, along the line between the two charges' minima. A small v is a vacancy. These missed their lab check: half of 16 in HSE06 were 0.12 to 2.3 eV where the measured activation energy is under 0.09, so a high one doesn't show that the real capture is slow."], "members": [{"member": "F_O", "note": "It lies on site 1 of O's 4 kinds (1 Hf and 2 Zr at a mean 2.11 Å in the crystal). Its own record has further notes. HSE06's is over 2.5."}, {"member": "F_O–v_O", "note": "It lies on site 2 of O's 4 kinds (2 Hf and 1 Zr at a mean 2.11 Å in the crystal) and site 4 of O's 4 kinds (2 Hf and 2 Zr at a mean 2.19 Å in the crystal). HSE06's is over 2.5."}, {"member": "F_O–F_O", "note": "It lies on site 1 of O's 4 kinds (1 Hf and 2 Zr at a mean 2.11 Å in the crystal) and site 2 of O's 4 kinds (2 Hf and 1 Zr at a mean 2.11 Å in the crystal). +1 is never the stable charge. 0 is never the stable charge. Its own record has further notes. HSE06's is over 2.5."}, {"member": "F_O–Mg_Hf", "note": "It lies on site 1 of O's 4 kinds (1 Hf and 2 Zr at a mean 2.11 Å in the crystal). 0 is never the stable charge. Its own record has further notes."}, {"member": "F_O–Si_Hf", "note": "It lies on site 2 of O's 4 kinds (2 Hf and 1 Zr at a mean 2.11 Å in the crystal). 0 is never the stable charge. Its own record has further notes. In F_O–Si_Hf(+1), Si has left its site. In F_O–Si_Hf(0), Si has left its site. HSE06's is over 2.5. The carrier lies on a few of the host's atoms. So this is probably the host's own polaron, held at most by the defect's charge and strain."}, {"member": "F_O–Sc_Hf", "note": "It lies on site 2 of O's 4 kinds (2 Hf and 1 Zr at a mean 2.11 Å in the crystal). Its own record has further notes. DD-r²SCAN's rests on an extended curve.", "HSE06": 0.09, "DD-r²SCAN": 0.02, "HISS": 0.03}, {"member": "F_O–Ga_Hf", "note": "It lies on site 2 of O's 4 kinds (2 Hf and 1 Zr at a mean 2.11 Å in the crystal). Its own record has further notes. HSE06's and DD-r²SCAN's rest on an extended curve.", "HSE06": 0.07, "DD-r²SCAN": 0.01, "HISS": 0.02}, {"member": "F_O–Sr_Hf", "note": "It lies on site 1 of O's 4 kinds (1 Hf and 2 Zr at a mean 2.11 Å in the crystal). 0 is never the stable charge. Its own record has further notes."}, {"member": "F_O–Y_Hf", "note": "It lies on site 2 of O's 4 kinds (2 Hf and 1 Zr at a mean 2.11 Å in the crystal). Its own record has further notes. DD-r²SCAN's and HISS's rest on an extended curve.", "DD-r²SCAN": 0.03, "HISS": 0.04}, {"member": "F_O–Y_Zr", "note": "It lies on site 1 of O's 4 kinds (1 Hf and 2 Zr at a mean 2.11 Å in the crystal). Its own record has further notes. HSE06's, DD-r²SCAN's and HISS's rest on an extended curve.", "HSE06": 0.08, "DD-r²SCAN": 0.02, "HISS": 0.03}, {"member": "F_O–La_Hf", "note": "It lies on site 1 of O's 4 kinds (1 Hf and 2 Zr at a mean 2.11 Å in the crystal). Its own record has further notes. HSE06's, DD-r²SCAN's and r²SCAN's rest on an extended curve.", "HSE06": 0.07, "DD-r²SCAN": 0.01, "HISS": 0.02}, {"member": "F_O–La_Zr", "note": "It lies on site 2 of O's 4 kinds (2 Hf and 1 Zr at a mean 2.11 Å in the crystal). Its own record has further notes. HSE06's, DD-r²SCAN's and r²SCAN's rest on an extended curve.", "HSE06": 0.06, "DD-r²SCAN": 0.01, "HISS": 0.02}, {"member": "F_O–Ta_Hf", "note": "It lies on site 2 of O's 4 kinds (2 Hf and 1 Zr at a mean 2.11 Å in the crystal). 0 is never the stable charge. Its own record has further notes. HSE06's is over 2.5."}, {"member": "F_O–W_Hf", "note": "It lies on site 2 of O's 4 kinds (2 Hf and 1 Zr at a mean 2.11 Å in the crystal). HSE06's, DD-r²SCAN's and r²SCAN's rest on an extended curve."}]}]}